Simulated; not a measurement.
{"formula": "GaAl3O6", "space_group": "R-3", "property": "point defect", "of": {"defect": "interstitial H"}, "method": {"name": "DD-RSH-CAM supercell at one k-point, with the atoms held where r²SCAN left them after a search in PBEsol, and corrected for its size", "program": "VASP 6.6.1, with our DFT code for the band gap and the permittivities, and pydefect 0.10.1 for the correction", "known_error": "Hydrogen's levels were 0.13 eV from measured ones on average in eight semiconductors, though in wide gaps it came out deep where a shallow state is also seen."}, "notes": ["Charges from +1 to −1 were calculated, in a supercell of 80 atoms whose images lie 9.6 Å apart. There, at one mean-value k-point, away from Γ, VASP relaxed twelve defect structures with PBEsol, and then, with r²SCAN, the best at each charge that the defect held. A relaxation stops, often at its first step in the second functional, once it is predicted to gain under 4 meV more in the first or 8 meV in the second, and that gain is counted. One that runs out of steps may have up to 50 meV left. The size correction (after Kumagai and Oba) uses a static permittivity of 10.0 to 12.8 by axis.", "Only its likeliest places were calculated, so a lower one may have been missed. Only the nearest neighbours are listed, so longer bonds may be left out.", "In our tests on nine oxides of Zn, Cd or main-group metals, DD-RSH-CAM's gap was always wider than the measured one, by 0.7 eV on average. So this gap may be too wide, and levels may lie nearer one edge or both than is given.", "The remaining notes are on the crystal's structure and ground state.", "The gap in r²SCAN is typically 20 to 30% too narrow, by our tests."], "structure": {"cell": {"a": 4.816, "c": 26.233}, "sites": [["Ga", "6c", 0, 0, 0.0722], ["Al", "6c", 0, 0, 0.1751], ["Al", "6c", 0, 0, 0.3246], ["Al", "6c", 0, 0, 0.4272], ["O", "18f", 0.0011, 0.3114, 0.1259], ["O", "18f", 0.0115, 0.7051, 0.3746]], "relaxed_in": "r²SCAN", "starting_structure": "an ordered model of a disordered alloy, made by putting other elements into a structure from the Materials Project or the Crystallography Open Database and relaxing it with the learned potential PET-OMat"}, "values": {"host_band_gap_eV": 8.72, "stable_charges": [1, -1], "transition_levels": [{"charges": "+1/-1", "above_valence_band_eV": 6.41, "below_conduction_band_eV": 2.31}]}, "ground_state": {"method": "r²SCAN", "program": "our DFT code", "energy_above_hull_meV_per_atom": 13, "magnetic_order": "none"}, "notes_on_the_results": {"notes": ["VASP then ran DD-RSH-CAM on three of the defect's structures and on the perfect cell, with the atoms held. Those are the states that were stable in r²SCAN or might become so, and the hybrid hasn't tested any other charge. The valence-band top is the perfect cell's highest level, moved by r²SCAN's step from its k-point to the true top, and the gap of 8.7 eV is DD-RSH-CAM's by our DFT code. DD-RSH-CAM's share of exact exchange falls from 100% at short range to 30% at long range, which is the inverse of the crystal's electronic permittivity, and is half way between at 0.3 Å.", "As the Fermi level rises through the gap, the defect's charge goes from +1 to −1. (+1/−1) lies 6.41 eV above the valence-band top and 2.31 eV below the conduction-band bottom. It takes more than one electron at once (negative U), and there the charge 0 lies 1.05 eV higher.", "Counting from the valence-band top, the study from r²SCAN's energies, in HSE06's gap of 6.9 eV, has (+1/−1) at 5.02 eV. That puts (+1/−1) 1.87 eV below HSE06's conduction-band bottom.", "At a charge of +1, it has 1 O at 1.02 Å. At a charge of −1, it has 2 Ga at 1.67 Å."]}, "run_times": {"this_property": ["Our DFT code, r²SCAN DFPT permittivity and Born charges with their ground state (20 atoms, 50 k-points, 50-point k-mesh for the density and further k-points of its own for the field's response): 8 s on 16 vCPUs (AMD EPYC).", "Our DFT code, RPA@r²SCAN dielectric matrix at one q-point with its ground state (20 atoms, 4 k-points, 733 empty bands, 150 eV screening cutoff): 6 s on 16 vCPUs (AMD EPYC).", "Our DFT code, DD-RSH-CAM single point (20 atoms, 32 k-points): 18 s on 16 vCPUs (AMD EPYC).", "Our DFT code, DD-RSH-CAM's screened stand-in single point with band energies (20 atoms, 32 k-points, bands at 1 k-point): 27 s on 16 vCPUs (AMD EPYC).", "Our DFT code, r²SCAN single point (20 atoms, 50 k-points): 4 s on 4 vCPUs (AMD EPYC 9R45).", "Our DFT code, HSE06 single point with band energies (20 atoms, 32 k-points, bands at 1 k-point): 32 s on 16 vCPUs (AMD EPYC).", "Our DFT code, r²SCAN single point with band energies (20 atoms, 108 k-points, bands at 4 k-points): 10 s on 4 vCPUs (AMD EPYC).", "Our DFT code, r²SCAN DFPT Γ-point phonons, permittivity and Born charges with their ground state (20 atoms, 50 k-points, 50-point k-mesh for the density and further k-points of its own for the field's response): 23 s on 16 vCPUs (AMD EPYC).", "pydefect, finite-size charge corrections, 14 runs: 2 to 3 s each on 4 vCPUs, summing to 29 s.", "Its runs, timed or not, include those on the perfect crystal, and the semilocal search for the defect's structures."]}}